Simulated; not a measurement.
{"formula": "Cs2La2HfSe6", "space_group": "C2/m", "property": "relaxed structure and formation energy", "method": {"name": "r²SCAN+rVV10", "program": "dft"}, "notes": ["A learned potential took the relaxation's first steps, and DFT finished it. No distortion of lower symmetry was looked for, except any that an order of spins or orbitals brings, so the crystal may be unstable against one.", "The values with spin–orbit coupling rest on a further run, with no atom moved. All the others leave it out.", "The hull is built from a list of measured and predicted phases of these elements, in the same method. Most of those were relaxed by a learned potential and then loosely by DFT, which in a few left the potential's cell as it was.", "In our tests the cohesive energies of 22 transition metals missed by 0.4 eV per atom on average, and a compound carries its elements' errors in proportion.", "A label such as Se1 counts that element's sites, in the structure's order.", "The formation energy is relative to bcc Cs, double hcp La, hcp Hf and trigonal Se.", "Our list of phases has no other structure of this formula, so none was compared.", "The gap in r²SCAN+rVV10 is typically 20 to 30% too narrow, by our tests.", "With spin–orbit coupling a gap in r²SCAN+rVV10 is usually too narrow, so it needn't be nearer the real one than the gap without."], "values": {"formation_energy_eV_per_atom": -1.921, "energy_above_hull_meV_per_atom": 39, "cohesive_energy_eV_per_atom": 4.91, "band_gap_eV": 2.21, "gap_is_direct": false, "least_direct_gap_eV": 2.34, "density_g_per_cm3": 5.07, "volume_Å3_per_atom": 35.64, "magnetic_order": "none", "formation_energy_with_spin_orbit_eV_per_atom": -1.92, "band_gap_with_spin_orbit_eV": 2.08, "least_direct_gap_with_spin_orbit_eV": 2.32, "dimensions_of_bonding": 3, "is_polar": false, "nearest_neighbours_Å": {"Hf–Se": 2.7, "La–Se": 3.0, "Cs–Se": 3.57}, "neighbours": {"Cs": "6 Se (2 at 3.57, 2 at 3.59 and 2 at 3.68 Å)", "La": "6 Se (4 at 3.00 and 2 at 3.01 Å) [LaSe₆ octahedron, angles 79 to 96°]", "Hf": "6 Se (2 at 2.70 and 4 at 2.71 Å) [HfSe₆ octahedron]", "Se1": "1 Hf at 2.70 Å, 2 La at 3.00 Å and 2 Cs at 3.57 Å", "Se2": "1 Hf at 2.71 Å, 2 La at 3.00 and 3.01 Å and 2 Cs at 3.59 and 3.68 Å"}, "lowest_mixture_of_other_formulas": [{"formula": "CsLaSe2", "space_group": "R-3m", "share_of_atoms": 0.364, "formation_energy_eV_per_atom": -2.095, "structure_is_by_analogy": true}, {"formula": "La2HfSe5", "space_group": "Pnma", "share_of_atoms": 0.364, "formation_energy_eV_per_atom": -2.076, "structure_is_from": "the Materials Project"}, {"formula": "Cs2HfSe3", "space_group": "Cmcm", "share_of_atoms": 0.273, "formation_energy_eV_per_atom": -1.623, "structure_is_by_analogy": true}], "energy_above_that_mixture_meV_per_atom": 39}, "structure": {"cell": {"a": 7.378, "b": 12.624, "c": 8.801, "beta": 106.96}, "sites": [["Cs", "4g", 0, 0.1737, 0], ["La", "4h", 0, 0.3335, 0.5], ["Hf", "2c", 0, 0, 0.5], ["Se", "4i", 0.2361, 0, 0.3159], ["Se", "8j", 0.217, 0.1512, 0.6854]], "relaxed_in": "r²SCAN+rVV10", "before_relaxation": {"source": "a calculated one from the Alexandria database", "space_group": "C2/m", "cell": {"a": 7.442, "b": 12.71, "c": 8.908, "beta": 106.68}, "sites": [["Cs", "4g", 0, 0.1723, 0], ["La", "4h", 0, 0.3335, 0.5], ["Hf", "2c", 0, 0, 0.5], ["Se", "4i", 0.2374, 0, 0.3181], ["Se", "8j", 0.2155, 0.1517, 0.6828]]}}, "notes_on_the_results": {"notes": ["Through its 6 Se, La shares edges with 3 La and 3 Hf. Through its 6 Se, Hf shares edges with 6 La. That count leaves out Cs.", "No moments survive from a start with parallel spins.", "The band gap is indirect, from Γ to the zone-boundary point k = (0, 1, 0). The least direct gap lies at the zone-boundary point k = (0, 1, 0). Here k is in the reciprocal axes of the conventional cell."], "on_the_method": {"known_error": "On compounds with a large volume per atom in our tests, it missed measured formation enthalpies by 0.06 eV per atom and volumes by 1.7% on average. Its competing phases and elements may have used any of our builds. Put on one zero, their energies agreed within 0.13 meV per atom in nine of ten, but about one magnetic run in fifty ended in another state."}}, "run_times": {"relaxation_and_ground_state": ["The learned potential PET-MAD, first guess at the structure, which DFT may not use (11 atoms): 10 s on 4 vCPUs (AMD EPYC).", "r²SCAN+rVV10 single point, 2 runs (11 atoms): 15 s (18 k-points) and 30 s (24 k-points, spin-polarised) on 4 vCPUs (Intel Xeon).", "r²SCAN+rVV10 relaxation, 2 runs (11 atoms): 5 s (24 k-points, 5 steps) and 6 s (100 k-points, 2 steps) on 16 vCPUs (AMD EPYC).", "r²SCAN+rVV10 single point with band energies (11 atoms, 24 k-points, bands at 77 k-points): 12 s on 16 vCPUs (Intel Xeon).", "r²SCAN+rVV10 single point with band energies (11 atoms, 24 k-points, bands at 20 k-points): 25 s on 4 vCPUs (Intel Xeon).", "r²SCAN+rVV10+SOC single point with band energies, 2 runs (11 atoms, 18 k-points): 8 s (with a search for the band edges over many further k-points) and 20 s (bands at 10 k-points) on 16 vCPUs.", "Together these used 19 vCPU-minutes."]}}